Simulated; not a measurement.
{"formula": "Ba2HgS5", "space_group": "Pnma", "property": "the gap and the moments in a hybrid functional", "method": {"name": "a hybrid functional, starting from the crystal as relaxed in r²SCAN+rVV10", "program": "dft", "settings": {"hybrid": "r2SCAN0"}, "run_in": "r²SCAN0", "as_run": ["The DFT code calculated the crystal as relaxed in r²SCAN+rVV10, with no atom moved, in r²SCAN0, which has 25% exact exchange at every range, with the rest of exchange and correlation from r²SCAN."], "in_general": "Bands and any moments are made self-consistent in the hybrid from the ground state's magnetic order, with atoms held and without spin–orbit coupling. The less a crystal screens, the more exact exchange it needs. In our tests against 125 nonmagnetic solids' measured gaps, HSE06 was mostly nearer where PBE0 gave under 5 eV, which averaged 0.5 too wide. PBE0 was nearer above. Beyond 6.5 eV both fell short. The DFT code gives the levels and the moments, and our own scripts find the band edges among them."}, "notes": ["The DFT code calculated the crystal as relaxed in r²SCAN+rVV10, with no atom moved, in r²SCAN0, which has 25% exact exchange at every range, with the rest of exchange and correlation from r²SCAN."], "values": {"band_gap_by_r²SCAN0_in_eV": 3.54}, "structure": {"cell": {"a": 12.203, "b": 8.611, "c": 8.334}, "sites": [["Ba", "8d", 0.1878, 0.0067, 0.1431], ["Hg", "4c", 0.4915, 0.25, 0.9845], ["S", "4c", 0.1771, 0.25, 0.4448], ["S", "4c", 0.3056, 0.25, 0.9097], ["S", "4c", 0.4725, 0.25, 0.4296], ["S", "8d", 0.068, 0.5499, 0.8024]], "relaxed_in": "r²SCAN+rVV10", "starting_structure": "a measured one from the Crystallography Open Database"}, "notes_on_the_results": {"notes": ["Band gap (r²SCAN0): 3.54 eV, direct, at a point near k = (0, 0, 0.4). r²SCAN+rVV10's own gap is 1.90 eV, and direct. Here k is in the reciprocal axes of the conventional cell."]}, "run_times": {"this_calculation": ["r²SCAN0 single point with band energies (32 atoms, 12 k-points, bands at 7 k-points): 68 s on 32 vCPUs (AMD EPYC)."]}}